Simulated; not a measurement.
{"formula": "K6Ge2O7", "space_group": "P2_1/c", "property": "Bader charges", "method": {"name": "r²SCAN, with Bader's analysis of the density", "program": "our DFT code", "known_error": "In our tests on over 100 crystals, our DFT code's and VASP's mean charges of an element differed by 0.01 e in the median, and by about 0.3 e at most, in perchlorates, where our DFT code's match a calculation with all the electrons."}, "notes": ["A Bader charge is not an oxidation state: in a salt it's usually smaller, and in an alloy it also counts how the atoms share the space.", "Our own script averages the atoms' charges, and gives any maximum of the density on a bond between two like atoms of a non-metal or metalloid to those atoms.", "The remaining notes are on the crystal's structure and ground state.", "The gap in r²SCAN is typically 20 to 30% too narrow, by our tests."], "values": {"mean_charges_e": {"K": 0.84, "Ge": 2.36, "O": -1.39}, "mean_basin_volumes_Å3": {"K": 20.3, "Ge": 8.2, "O": 18.8}}, "structure": {"cell": {"a": 6.528, "b": 9.082, "c": 11.119, "beta": 124.14}, "sites": [["K", "4e", 0.0964, 0.2107, 0.2201], ["K", "4e", 0.2932, 0.5266, 0.0442], ["K", "4e", 0.4539, 0.1494, 0.0761], ["Ge", "4e", 0.1852, 0.6426, 0.6315], ["O", "2a", 0, 0, 0], ["O", "4e", 0.0098, 0.2037, 0.4353], ["O", "4e", 0.2511, 0.5872, 0.8], ["O", "4e", 0.4508, 0.6632, 0.6301]], "relaxed_in": "r²SCAN", "starting_structure": "a calculated one from the Materials Project"}, "ground_state": {"method": "r²SCAN", "program": "our DFT code", "energy_above_hull_meV_per_atom": 0, "magnetic_order": "none"}, "notes_on_the_results": {"notes": ["The remaining notes are on the crystal's structure and ground state.", "The crystal's relaxation began in space group Pc with 30 atoms in the primitive cell, and ended within 0.03 Å of the higher symmetry of space group P2_1/c."]}, "run_times": {"this_property": ["Our DFT code, r²SCAN single point with Bader charges (30 atoms, 72 k-points): 20 s on 16 vCPUs (AMD EPYC)."]}}